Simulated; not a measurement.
{"formula": "Ti3NbMn", "space_group": "C2/m", "property": "relaxed structure and formation energy", "method": {"name": "r²SCAN", "program": "dft", "known_error": "On alloys and other crystals with few anions or none in our tests, it missed measured formation enthalpies by 0.05 eV per atom and volumes by 1.5% on average. Its competing phases and elements may have used any of our builds. Put on one zero, their energies agreed within 0.13 meV per atom in nine of ten, but about one magnetic run in fifty ended in another state."}, "notes": ["A learned potential took the relaxation's first steps, and DFT finished it. No distortion of lower symmetry was looked for, except any that an order of spins or orbitals brings, so the crystal may be unstable against one.", "The hull is built from a list of measured and predicted phases of these elements, in the same method. Most of those were relaxed by a learned potential and then loosely by DFT, which in a few left the potential's cell as it was.", "In our tests the cohesive energies of 22 transition metals missed by 0.4 eV per atom on average, and a compound carries its elements' errors in proportion.", "The states at the Fermi level are averaged over about 0.1 eV.", "A label such as Ti1 counts that element's sites, in the structure's order.", "The formation energy is relative to ω-Ti (lower in r²SCAN than its usual form), bcc Nb and antiferromagnetic δ-Mn (lower in r²SCAN than its usual form).", "Our list of phases has no other structure of this formula, so none was compared."], "values": {"formation_energy_eV_per_atom": -0.007, "energy_above_hull_meV_per_atom": 42, "cohesive_energy_eV_per_atom": 4.75, "band_gap_eV": 0.0, "states_at_fermi_level_per_eV_per_atom": 1.0, "unenhanced_sommerfeld_coefficient_mJ_per_K2_per_mol_of_atoms": 2.36, "density_g_per_cm3": 6.14, "volume_Å3_per_atom": 15.77, "magnetic_order": "none", "dimensions_of_bonding": 3, "is_polar": false, "nearest_neighbours_Å": {"Ti–Mn": 2.49, "Ti–Nb": 2.85}, "neighbours": {"Ti1": "4 Mn (2 at 2.52 and 2 at 2.63 Å), 5 Ti at 2.81 to 3.02 Å and 4 Nb (2 at 2.88 and 2 at 2.96 Å)", "Ti2": "3 Mn (2 at 2.49 and 1 at 3.28 Å), 8 Ti at 2.74 to 3.02 Å and 2 Nb at 2.85 Å", "Ti3": "2 Mn at 2.56 Å (72° apart), 3 Nb (2 at 2.88 and 1 at 3.13 Å) and 8 Ti at 2.94 to 3.03 Å", "Nb": "9 Ti at 2.85 to 3.13 Å and 3 Nb (1 at 2.95 and 2 at 3.02 Å)", "Mn": "9 Ti (8 at 2.49 to 2.63 and 1 at 3.28 Å) and 3 Mn (2 at 3.02 and 1 at 3.09 Å)"}, "shortest_distances_of_other_pairs_Å": {"Nb–Mn": 3.34}, "lowest_mixture_of_other_formulas": [{"formula": "TiMn", "space_group": "Pm-3m", "share_of_atoms": 0.4, "formation_energy_eV_per_atom": -0.124, "structure_is_by_analogy": true}, {"formula": "Ti", "share_of_atoms": 0.4}, {"formula": "Nb", "share_of_atoms": 0.2}], "energy_above_that_mixture_meV_per_atom": 42}, "structure": {"cell": {"a": 15.655, "b": 3.02, "c": 6.842, "beta": 102.89}, "sites": [["Ti", "4i", 0.003, 0, 0.207], ["Ti", "4i", 0.1853, 0, 0.8823], ["Ti", "4i", 0.1983, 0, 0.3199], ["Nb", "4i", 0.4032, 0, 0.4548], ["Mn", "4i", 0.3989, 0, 0.9408]], "relaxed_in": "r²SCAN", "before_relaxation": {"source": "a calculated one from the Alexandria database", "space_group": "C2/m", "cell": {"a": 15.723, "b": 3.037, "c": 6.803, "beta": 102.66}, "sites": [["Ti", "4i", 0.0027, 0, 0.2103], ["Ti", "4i", 0.1863, 0, 0.8803], ["Ti", "4i", 0.1979, 0, 0.321], ["Nb", "4i", 0.4022, 0, 0.4538], ["Mn", "4i", 0.3986, 0, 0.9401]]}}, "notes_on_the_results": {"notes": ["No lower state came from starting with parallel or opposed spins."]}, "run_times": {"relaxation_and_ground_state": ["The learned potential PET-OMat, first guess at the structure, which DFT may not use (10 atoms): 9 s on 4 vCPUs (AMD EPYC).", "r²SCAN single point, 6 runs (10 atoms): from 12 s (64 k-points, spin-polarised) to 14 s (288 k-points, light settings) on 4 vCPUs (AMD EPYC), summing to 74 s.", "r²SCAN single point, 26 runs: from 8 s (10 atoms, 192 k-points, spin-polarised, light settings) to 74 s (20 atoms, 96 k-points, spin-polarised, light settings) on 16 vCPUs, summing to 11 min.", "r²SCAN relaxation, 7 runs (10 atoms, 240 k-points): from 15 s (6 steps) to 47 s (spin-polarised, 8 steps) on 16 vCPUs, summing to 4.4 min.", "r²SCAN single point (10 atoms, 192 k-points, spin-polarised, light settings): 25 s on 16 vCPUs (AMD EPYC).", "r²SCAN single point with band energies (10 atoms, 360 k-points, bands at 414 k-points): 15 s on 16 vCPUs (AMD EPYC).", "Together these used 4.3 vCPU-hours."]}}